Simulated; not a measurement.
{"series": "Exchange of NEt2 in SiH2(NEt2)2 with a co-reactant, in the gas", "what_changes": "the co-reactant", "about": "These values are gathered from the members' own records, and the series may have further members that aren't given here. A pair of members is compared in the methods that have both. The methods disagree on it if two put it in opposite orders, each by more than any stated margin, and it's otherwise too close to tell if one is within that margin. Signs are counted likewise. A percentage is null where the mean size is within the margin. Agreement between methods doesn't show that they're right.", "quantities": [{"quantity": "the reaction's enthalpy at 298 K, in kJ/mol", "methods_and_checks": ["Single points, in Gaussian bases, on PBE0-D3(BJ) structures, with shared vibrational and spin–orbit terms. CCSD(T) is in a triple-zeta basis, with MP2's correction to quadruple zeta. A member may never have been made. The check that follows covers only the members that are marked as within it. On 30 measured exchange enthalpies (nearly all the mean, per ligand, of replacing all of a centre's halides, methyls or hydrides with HF or water), ωB97M-V is off by a mean of 5 kJ/mol (11%), and passes the marks that were set beforehand."], "members": [{"member": "HF, which leaves F on the centre and gives H–NEt2", "ωB97M-V": -87.8, "PBE0-D3(BJ)": -82.6, "r²SCAN-D4": -93.1, "ωB97M(2)": -88.2, "CCSD(T)": -87.0}, {"member": "NH3, which leaves NH2 on the centre and gives H–NEt2", "ωB97M-V": 2.1, "PBE0-D3(BJ)": 2.2, "r²SCAN-D4": -0.8, "ωB97M(2)": 1.8, "CCSD(T)": 3.0}, {"member": "H2O, which leaves OH on the centre and gives H–NEt2", "ωB97M-V": -39.8, "PBE0-D3(BJ)": -37.1, "r²SCAN-D4": -44.2, "ωB97M(2)": -40.7, "CCSD(T)": -39.4}], "agreement": {"margin": 4.0, "all methods": {"on_each_member's_sign": {"agree": 2, "disagree": 0, "too_close_to_tell": 1}, "on_each_pair's_order": {"agree": 3, "disagree": 0}}, "PBE0-D3(BJ) against ωB97M-V": {"on_each_member's_sign": {"agree": 2, "disagree": 0, "too_close_to_tell": 1}, "on_each_pair's_order": {"agree": 3, "disagree": 0}, "mean_difference": 2.67, "mean_absolute_difference_as_percent_of_the_mean_size": 6.2, "mean_absolute_difference_in_changes_between_members_as_percent_of_their_mean_size": 5.7}, "r²SCAN-D4 against ωB97M-V": {"on_each_member's_sign": {"agree": 2, "disagree": 0, "too_close_to_tell": 1}, "on_each_pair's_order": {"agree": 3, "disagree": 0}, "mean_difference": -4.2, "mean_absolute_difference_as_percent_of_the_mean_size": 9.7, "mean_absolute_difference_in_changes_between_members_as_percent_of_their_mean_size": 2.7}, "ωB97M(2) against ωB97M-V": {"on_each_member's_sign": {"agree": 2, "disagree": 0, "too_close_to_tell": 1}, "on_each_pair's_order": {"agree": 3, "disagree": 0}, "mean_difference": -0.533, "mean_absolute_difference_as_percent_of_the_mean_size": 1.2, "mean_absolute_difference_in_changes_between_members_as_percent_of_their_mean_size": 0.7}, "CCSD(T) against ωB97M-V": {"on_each_member's_sign": {"agree": 2, "disagree": 0, "too_close_to_tell": 1}, "on_each_pair's_order": {"agree": 3, "disagree": 0}, "mean_difference": 0.7, "mean_absolute_difference_as_percent_of_the_mean_size": 1.6, "mean_absolute_difference_in_changes_between_members_as_percent_of_their_mean_size": 0.6}}}, {"quantity": "the saddle point's enthalpy over the separate reactants at 298 K, in kJ/mol", "methods_and_checks": ["Single points, in Gaussian bases, on PBE0-D3(BJ) structures, with shared vibrational and spin–orbit terms. CCSD(T) is in a triple-zeta basis, with MP2's correction to quadruple zeta. A member may never have been made. The check that follows covers only the members that are marked as within it. A check on 9 measured activation energies (of β-hydride elimination from alkyls of B, Al and Ga, and of the decay of SiH4, Si2H6 and GeH4) missed its marks, as only 5 gave a saddle in PBE0. With ωB97M-V added for such saddles, 9 of the same cases give one, and ωB97M-V is off by a mean of 10 kJ/mol (6.3%), and most on Si2H6, whose saddle lies under its products. Its changes between like molecules are 83% off, and too few are clear for a verdict. Any complex of the two reactants isn't calculated here. Where a Lewis acid meets a base such as NH3 or H2O, the barrier from their complex can be higher by 100 kJ/mol or more."], "members": [{"member": "HF, which leaves F on the centre and gives H–NEt2", "note": "The saddle lies below the separate reactants, which first bind to each other.", "ωB97M-V": -3.1, "PBE0-D3(BJ)": -2.6, "r²SCAN-D4": -12.6, "ωB97M(2)": -0.7, "CCSD(T)": 5.0}, {"member": "NH3, which leaves NH2 on the centre and gives H–NEt2", "ωB97M-V": 112.9, "PBE0-D3(BJ)": 99.2, "r²SCAN-D4": 99.5, "ωB97M(2)": 115.2, "CCSD(T)": 115.0}, {"member": "H2O, which leaves OH on the centre and gives H–NEt2", "ωB97M-V": 60.1, "PBE0-D3(BJ)": 55.1, "r²SCAN-D4": 47.8, "ωB97M(2)": 62.1, "CCSD(T)": 63.6}], "agreement": {"margin": 4.0, "all methods": {"on_each_member's_sign": {"agree": 2, "disagree": 1}, "on_each_pair's_order": {"agree": 3, "disagree": 0}}, "PBE0-D3(BJ) against ωB97M-V": {"on_each_member's_sign": {"agree": 2, "disagree": 0, "too_close_to_tell": 1}, "on_each_pair's_order": {"agree": 3, "disagree": 0}, "mean_difference": -6.07, "mean_absolute_difference_as_percent_of_the_mean_size": 10.9, "mean_absolute_difference_in_changes_between_members_as_percent_of_their_mean_size": 12.2}, "r²SCAN-D4 against ωB97M-V": {"on_each_member's_sign": {"agree": 2, "disagree": 0, "too_close_to_tell": 1}, "on_each_pair's_order": {"agree": 3, "disagree": 0}, "mean_difference": -11.7, "mean_absolute_difference_as_percent_of_the_mean_size": 20.0, "mean_absolute_difference_in_changes_between_members_as_percent_of_their_mean_size": 3.4}, "ωB97M(2) against ωB97M-V": {"on_each_member's_sign": {"agree": 2, "disagree": 0, "too_close_to_tell": 1}, "on_each_pair's_order": {"agree": 3, "disagree": 0}, "mean_difference": 2.23, "mean_absolute_difference_as_percent_of_the_mean_size": 3.8, "mean_absolute_difference_in_changes_between_members_as_percent_of_their_mean_size": 0.3}, "CCSD(T) against ωB97M-V": {"on_each_member's_sign": {"agree": 2, "disagree": 0, "too_close_to_tell": 1}, "on_each_pair's_order": {"agree": 3, "disagree": 0}, "mean_difference": 4.57, "mean_absolute_difference_as_percent_of_the_mean_size": 7.8, "mean_absolute_difference_in_changes_between_members_as_percent_of_their_mean_size": 5.2}}}]}